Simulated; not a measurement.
{"formula": "Ca3Y2ScSe6", "space_group": "C2/m", "property": "plasma frequency and Fermi velocity", "method": {"name": "r²SCAN", "program": "The DFT code and BoltzTraP2 26.3.1", "known_error": "In our tests on 28 metals, its plasma frequencies missed the measured ones by 13% in the median and were mostly too high, most of all in the magnets Fe and FeSn, at 1.7 and 2.6 times the measured."}, "notes": ["BoltzTraP2 interpolated the bands from 12178 irreducible k-points. The sums over the Fermi surface are at 300 K, without spin–orbit coupling. The plasma frequency is Drude's, unscreened. All electrons are taken to have one mean free path λ, which isn't calculated. Correlations that make electrons heavier are left out."], "values": {"plasma_frequency_eV": 3.86, "rms_fermi_velocity_1e5_m_per_s": 5.84, "resistivity_times_mean_free_path_1e-16_ohm_m2": 20.2, "lowest_plasma_frequency_eV": 3.13, "highest_plasma_frequency_eV": 4.24, "resistivity_times_mean_free_path_along_best_axis_1e-16_ohm_m2": 17.1, "resistivity_times_mean_free_path_along_worst_axis_1e-16_ohm_m2": 29.0}, "structure": {"cell": {"a": 17.895, "b": 4.064, "c": 8.224, "beta": 104.28}, "sites": [["Ca", "2a", 0, 0, 0], ["Ca", "4i", 0.3327, 0, 0.6657], ["Y", "4i", 0.335, 0, 0.1693], ["Sc", "2c", 0, 0, 0.5], ["Se", "4i", 0.1621, 0, 0.5826], ["Se", "4i", 0.1677, 0, 0.0814], ["Se", "4i", 0.4999, 0, 0.7375]], "relaxed_in": "r²SCAN", "starting_structure": "a calculated one from the Alexandria database"}, "ground_state": {"method": "r²SCAN", "program": "dft", "energy_above_hull_meV_per_atom": 33, "magnetic_order": "none"}, "notes_on_the_results": {"notes": ["The plasma frequency is 4.24 eV at 16° from [101], 4.11 along b and 3.13 at 25° from [10−1], with a root mean square of 3.86. On their own k-mesh, these sums have 0.40 states per eV and atom at the Fermi level.", "The resistivity times λ is 17.1 × 10⁻¹⁶ Ω m² at 16° from [101], 18.1 along b and 29.0 at 25° from [10−1], with a harmonic mean of 20.2."]}, "run_times": {"this_property": ["r²SCAN single point with band energies, 18 runs (12 atoms, 160 k-points): from 17 s (bands at 85 k-points) to 83 s (bands at 2,030 k-points) on 16 vCPUs (AMD EPYC), summing to 14 min.", "BoltzTraP2, band interpolation and Boltzmann transport, 4 runs (12 atoms, 5 bands): from 6 s (205 irreducible k-points) to 17 s (1,453 irreducible k-points) on 4 vCPUs (Intel Xeon), summing to 38 s.", "BoltzTraP2, band interpolation and Boltzmann transport, 2 runs (12 atoms, 5 bands): 41 s (4,521 irreducible k-points) and 6.7 min (12,178 irreducible k-points) on 32 vCPUs.", "Together these used 7.7 vCPU-hours."]}}